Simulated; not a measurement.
{"material": "GaN with Mg on 16.7% of the cation sites and Si on 16.7% of the cation sites, stress-free", "series": ["GaN with 8 Mg on cation sites and 8 X on cation sites, in a cell of 48 formula units, stress-free: the element X changes", "GaN with n Mg on cation sites and n Si on cation sites, in a cell of 48 formula units, stress-free: the number n changes", "GaN with 8 X on cation sites and 8 Si on cation sites, in a cell of 48 formula units, stress-free: the element X changes"], "method": "Plane-wave PAW DFT in our DFT code, with static nuclei, in a neutral periodic cell of 48 formula units, Ga32Mg8Si8N48. Structures were searched with the learned potential PET-MAD, which also proposed the steps, and relaxed on r²SCAN+rVV10's forces at the k-point (¼, ¼, ¼). Values in r²SCAN, PBEsol and LDA are each relaxed again in that functional, on its own lattice, and HSE06's are single points on the r²SCAN+rVV10 structures. Energies, gaps and charges are taken on four k-points that include Γ, after a search for lower electronic states, which also tries spin in the main method, and in the others if the gap is narrow. A gap is between the last filled and the first empty level there, a defect's included. The smooth cutoff is centred at 570 eV, or 510 eV in HSE06. The cell's size and c/a are free, and it keeps its hexagonal or cubic shape. The cations are in one fixed quasi-random arrangement. Coordinations are Hoppe's effective ones, with their weighted bond lengths. The layered structure is the wurtzite's own cell, relaxed with each column's mean buckling held at zero, so it needn't be a minimum. Rock salt and zinc blende have a quasi-random arrangement of their own. Two cells' levels are lined up by the mean electrostatic potential at their N atoms. There is no vibrational, surface or interface energy.", "known_errors": ["The checks against measurements give mean differences, for r²SCAN+rVV10 unless another method is named. Our marks were set beforehand. A value's is in brackets, and changes between compositions or stresses have to be within 50% of their size, with 80% going the right way.", "The lattice constant a, against AlScN and GaScN films: 0.8% off on 13 values (mark 1%); the changes are 31% off; 9 of 9 go the right way. This met our marks.", "The ratio c/a, against AlScN, AlBN, GaScN and ZnMgO films: 0.9% off on 20 values (mark 1.5%); the changes are 33% off; 12 of 12 go the right way. This met our marks.", "The HSE06 gap, against AlScN, AlBN, AlYN and ZnMgO films: 12% off on 13 values (mark 10%); the changes are 39% off; 7 of 8 go the right way. This missed our marks.", "The dopant's share past which rock salt is lower than wurtzite, against where it first appears in films: 33% off on 4 values (mark 25%). This missed our marks. It's 49% against 35 to 40% in AlScN, 37% against 58% in ZnMgO, and 19% against 30% in AlCrN.", "Other dopants weren't checked, nor the effects of vacancies or strain.", "VASP's r²SCAN+rVV10 differs by 1% on 7 energies (of 339 meV per formula unit on average).", "In undoped crystals, on 33 energies (of 350 meV per formula unit on average), the differences from the RPA are 3% for r²SCAN+rVV10, 5% for r²SCAN, 9% for PBEsol, 6% for LDA and 4% for HSE06.", "A doped cell's stress-free phases are searched twice, the second time harder. So a lower form may remain.", "Another quasi-random arrangement of the dopants changed 36 energies between phases by 5% on average, and 27 meV per formula unit at most."], "energy_over_the_wurtzite_phase_meV_per_formula_unit": {"layered hexagonal (held flat)": {"r²SCAN+rVV10": 424.7, "r²SCAN": 433.0, "PBEsol": 394.3, "LDA": 404.8, "HSE06": 428.6, "methods_agree_on_the_sign": "yes"}, "rock salt": {"r²SCAN+rVV10": 675.2, "r²SCAN": 724.6, "PBEsol": 614.6, "LDA": 621.1, "HSE06": 717.9, "methods_agree_on_the_sign": "yes"}, "zinc blende": {"r²SCAN+rVV10": -1.7, "r²SCAN": -1.1, "PBEsol": -2.9, "LDA": -4.5, "HSE06": 2.5, "methods_agree_on_the_sign": "no"}}, "lowest_of_these": {"r²SCAN+rVV10": "zinc blende or wurtzite (within 2 meV)", "r²SCAN": "zinc blende or wurtzite (within 2 meV)", "PBEsol": "zinc blende", "LDA": "zinc blende", "HSE06": "wurtzite"}, "changes": {"from": "GaN, stress-free", "the layered hexagonal (held flat) phase's energy over the wurtzite phase's, in meV per formula unit": {"r²SCAN+rVV10": -65.5, "r²SCAN": -62.4, "PBEsol": -73.8, "LDA": -82.2, "HSE06": -61.1, "methods_agree_on_the_sign": "yes"}, "the rock salt phase's energy over the wurtzite phase's, in meV per formula unit": {"r²SCAN+rVV10": -216.1, "r²SCAN": -222.5, "PBEsol": -245.9, "LDA": -259.5, "HSE06": -237.2, "methods_agree_on_the_sign": "yes"}, "the zinc blende phase's energy over the wurtzite phase's, in meV per formula unit": {"r²SCAN+rVV10": -15.4, "r²SCAN": -15.1, "PBEsol": -14.5, "LDA": -15.3, "HSE06": -16.4, "methods_agree_on_the_sign": "yes"}, "the wurtzite phase's gap, in eV": {"r²SCAN+rVV10": -0.24, "r²SCAN": -0.24, "PBEsol": -0.27, "LDA": -0.29, "HSE06": -0.23, "methods_agree_on_the_sign": "yes"}, "the wurtzite phase's last filled and first empty levels, in eV": {"HSE06": [0.34, 0.1]}}, "phases": {"wurtzite": {"search": "PET-MAD relaxed 51 starts, of which 50 kept this phase, and r²SCAN+rVV10 refined 2.", "r²SCAN+rVV10": {"a_A": 3.165, "c_A": 5.124, "c_over_a": 1.619, "mean_u": 0.3781, "least_and_most_buckling_of_a_column_A": [0.52, 0.77], "volume_per_cation_site_A3": 22.22, "by_element": {"Ga": {"coordination": 3.9, "bond_A": 1.938, "bader_charge_e": 1.66}, "Mg": {"coordination": 3.9, "bond_A": 2.033, "bader_charge_e": 1.7}, "Si": {"coordination": 3.9, "bond_A": 1.773, "bader_charge_e": 3.14}, "N": {"coordination": 3.7, "bond_A": 1.904, "bader_charge_e": -1.91}}}, "r²SCAN": {"a_A": 3.171, "c_A": 5.135}, "PBEsol": {"a_A": 3.172, "c_A": 5.137}, "LDA": {"a_A": 3.143, "c_A": 5.093}, "gap_eV": {"r²SCAN+rVV10": 2.13, "r²SCAN": 2.12, "PBEsol": 1.62, "LDA": 1.84, "HSE06": 3.03}}, "layered hexagonal (held flat)": {"r²SCAN+rVV10": {"a_A": 3.309, "c_A": 4.524, "c_over_a": 1.367, "mean_u": 0.5, "least_and_most_buckling_of_a_column_A": [0.0, 0.0], "volume_per_cation_site_A3": 21.45, "by_element": {"Ga": {"coordination": 3.8, "bond_A": 1.957, "bader_charge_e": 1.7}, "Mg": {"coordination": 4.5, "bond_A": 2.079, "bader_charge_e": 1.71}, "Si": {"coordination": 3.8, "bond_A": 1.798, "bader_charge_e": 3.12}, "N": {"coordination": 3.6, "bond_A": 1.925, "bader_charge_e": -1.94}}}, "r²SCAN": {"a_A": 3.309, "c_A": 4.564}, "PBEsol": {"a_A": 3.322, "c_A": 4.524}, "LDA": {"a_A": 3.293, "c_A": 4.47}, "gap_eV": {"r²SCAN+rVV10": 1.97, "r²SCAN": 1.94, "PBEsol": 1.49, "LDA": 1.74, "HSE06": 2.8}, "last_filled_and_first_empty_levels'_shifts_from_the_wurtzite_phase_eV": {"HSE06": [0.21, -0.01]}}, "rock salt": {"search": "PET-MAD relaxed 51 starts, of which 51 kept this phase, and r²SCAN+rVV10 refined 2.", "r²SCAN+rVV10": {"a_A": 4.18, "volume_per_cation_site_A3": 18.26, "by_element": {"Ga": {"coordination": 5.7, "bond_A": 2.09, "bader_charge_e": 1.75}, "Si": {"coordination": 5.7, "bond_A": 1.928, "bader_charge_e": 3.11}, "Mg": {"coordination": 5.9, "bond_A": 2.162, "bader_charge_e": 1.72}, "N": {"coordination": 5.5, "bond_A": 2.059, "bader_charge_e": -1.97}}}, "r²SCAN": {"a_A": 4.19}, "PBEsol": {"a_A": 4.193}, "LDA": {"a_A": 4.154}, "gap_eV": {"r²SCAN+rVV10": 1.91, "r²SCAN": 1.9, "PBEsol": 1.32, "LDA": 1.37, "HSE06": 2.68}, "last_filled_and_first_empty_levels'_shifts_from_the_wurtzite_phase_eV": {"HSE06": [-0.29, -0.64]}}, "zinc blende": {"search": "PET-MAD relaxed 51 starts, of which 51 kept this phase, and r²SCAN+rVV10 refined 2.", "r²SCAN+rVV10": {"a_A": 4.461, "volume_per_cation_site_A3": 22.19, "by_element": {"Ga": {"coordination": 3.9, "bond_A": 1.94, "bader_charge_e": 1.65}, "Si": {"coordination": 3.9, "bond_A": 1.772, "bader_charge_e": 3.14}, "Mg": {"coordination": 3.9, "bond_A": 2.028, "bader_charge_e": 1.69}, "N": {"coordination": 3.7, "bond_A": 1.906, "bader_charge_e": -1.9}}}, "r²SCAN": {"a_A": 4.47}, "PBEsol": {"a_A": 4.471}, "LDA": {"a_A": 4.431}, "gap_eV": {"r²SCAN+rVV10": 2.39, "r²SCAN": 2.39, "PBEsol": 1.88, "LDA": 2.11, "HSE06": 3.28}, "last_filled_and_first_empty_levels'_shifts_from_the_wurtzite_phase_eV": {"HSE06": [-0.36, -0.1]}}}, "r²SCAN+rVV10_structure_of_the_wurtzite_phase": {"cell_A": [[9.494, 0.0, 0.0], [0.0, 10.963, 0.0], [0.0, 0.0, 10.249]], "fractional_positions": {"Ga": "0.9984 0.9927 0.9995; 0.1710 0.2486 0.0018; 0.0031 0.1653 0.2503; 0.0028 0.9965 0.5023; 0.1715 0.2511 0.5031; 0.0025 0.1660 0.7499; 0.1670 0.4174 0.7448; 0.9945 0.6661 0.2474; 0.1695 0.9159 0.2499; 0.0049 0.5004 0.5009; 0.0015 0.6665 0.7482; 0.1675 0.9111 0.7493; 0.3317 0.1637 0.2479; 0.4966 0.4195 0.2519; 0.4963 0.2498 0.5044; 0.3310 0.5025 0.0027; 0.4987 0.7479 0.9960; 0.5028 0.9209 0.2518; 0.5049 0.7540 0.5006; 0.5002 0.9137 0.7536; 0.8360 0.2523 0.9992; 0.6653 0.1695 0.2493; 0.6650 0.0029 0.5032; 0.8354 0.2478 0.5005; 0.6621 0.1715 0.7503; 0.8351 0.4172 0.7475; 0.6672 0.4985 0.0001; 0.8273 0.9182 0.2531; 0.6658 0.4999 0.5008; 0.8341 0.7530 0.5028; 0.6672 0.6656 0.7499; 0.8338 0.9201 0.7539", "Mg": "0.1657 0.4155 0.2479; 0.3337 0.9981 0.9915; 0.3335 0.9982 0.5041; 0.3371 0.1662 0.7517; 0.4994 0.4184 0.7476; 0.3330 0.6701 0.7439; 0.6648 0.0049 0.9953; 0.8288 0.7509 0.9971", "Si": "0.0013 0.5001 0.0006; 0.1703 0.7417 0.9996; 0.1601 0.7485 0.4968; 0.4980 0.2569 0.0019; 0.3355 0.6622 0.2498; 0.3263 0.4984 0.5023; 0.8342 0.4196 0.2479; 0.6679 0.6645 0.2552", "N": "0.9986 0.9950 0.1911; 0.1654 0.2440 0.1872; 0.0029 0.1654 0.4388; 0.1765 0.4248 0.4446; 0.0031 0.9996 0.6893; 0.1607 0.2542 0.6898; 0.0027 0.1649 0.9414; 0.1539 0.4236 0.9469; 0.9800 0.4985 0.1765; 0.1796 0.7372 0.1805; 0.0093 0.6694 0.4370; 0.1605 0.8947 0.4369; 0.9992 0.5016 0.6877; 0.1570 0.7483 0.6651; 0.0194 0.6538 0.9502; 0.1574 0.8888 0.9436; 0.3339 0.9951 0.1935; 0.5011 0.2569 0.1793; 0.3337 0.1734 0.4340; 0.4848 0.4305 0.4408; 0.3311 0.9906 0.7011; 0.5061 0.2505 0.6837; 0.3488 0.1839 0.9514; 0.4973 0.4118 0.9552; 0.3385 0.5152 0.1931; 0.5013 0.7309 0.2035; 0.3163 0.6610 0.4294; 0.5081 0.9128 0.4364; 0.3262 0.5009 0.6686; 0.5098 0.7491 0.6819; 0.3206 0.6684 0.9463; 0.5027 0.9057 0.9390; 0.6677 0.0047 0.1938; 0.8329 0.2680 0.1924; 0.6668 0.1728 0.4363; 0.8383 0.4198 0.4208; 0.6681 0.0033 0.6917; 0.8354 0.2512 0.6896; 0.6555 0.1909 0.9447; 0.8489 0.4265 0.9423; 0.6789 0.5056 0.2013; 0.8163 0.7429 0.2011; 0.6690 0.6640 0.4264; 0.8338 0.9176 0.4422; 0.6772 0.5027 0.6837; 0.8359 0.7501 0.6913; 0.6574 0.6569 0.9380; 0.8377 0.9203 0.9361"}}, "run_times": ["one phase's search with PET-MAD, and its r²SCAN+rVV10 relaxations in our DFT code, 6 runs (96 atoms): 157 to 241 s each on 8 vCPUs (AMD EPYC).", "one route's r²SCAN+rVV10 relaxations and elastic bands in our DFT code, with starts and steps from PET-MAD (96 atoms): 984 s on 8 vCPUs (AMD EPYC).", "r²SCAN+rVV10 single points in our DFT code, with a search for lower electronic states and Bader charges (96 atoms): 225 s on 16 vCPUs (AMD EPYC).", "the phases, bands and saddle relaxed again in r²SCAN, in our DFT code, with steps from PET-MAD (96 atoms): 486 s on 8 vCPUs (AMD EPYC).", "r²SCAN single points in our DFT code, with a search for lower electronic states (96 atoms): 82 s on 16 vCPUs (AMD EPYC).", "the phases, bands and saddle relaxed again in PBEsol, in our DFT code, with steps from PET-MAD (96 atoms): 392 s on 8 vCPUs (AMD EPYC).", "PBEsol single points in our DFT code, with a search for lower electronic states (96 atoms): 78 s on 16 vCPUs (AMD EPYC).", "the phases, bands and saddle relaxed again in LDA, in our DFT code, with steps from PET-MAD (96 atoms): 424 s on 8 vCPUs (AMD EPYC).", "LDA single points in our DFT code, with a search for lower electronic states (96 atoms): 41 s on 16 vCPUs (AMD EPYC).", "HSE06 single points in our DFT code, with a search for lower electronic states (96 atoms): 42 s on one H200."]}